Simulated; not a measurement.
{"formula": "CoGeO3", "space_group": "R-3", "property": "Bader charges", "method": {"name": "r²SCAN+U (U = 2.3 eV on Co), with Bader's analysis of the density", "program": "our DFT code", "known_error": "In our tests on over 100 crystals, our DFT code's and VASP's mean charges of an element differed by 0.01 e in the median, and by about 0.3 e at most, in perchlorates, where our DFT code's match a calculation with all the electrons."}, "notes": ["A Bader charge is not an oxidation state: in a salt it's usually smaller, and in an alloy it also counts how the atoms share the space.", "Our own script averages the atoms' charges, and gives any maximum of the density on a bond between two like atoms of a non-metal or metalloid to those atoms.", "The remaining notes are on the crystal's structure and ground state.", "In our tests on oxides, the gap in r²SCAN with a U missed measured ones by 0.5 eV on average, and was about as often too wide as too narrow.", "r²SCAN+U can choose the wrong magnetic order, or give one to a crystal that really has none."], "structure": {"cell": {"a": 4.967, "c": 13.887}, "sites": [["Co", "6c", 0, 0, 0.1382], ["Ge", "6c", 0, 0, 0.3451], ["O", "18f", 0.0161, 0.3764, 0.924]], "relaxed_in": "r²SCAN+U (U = 2.3 eV on Co)", "starting_structure": "a calculated one from the Alexandria database"}, "values": {"mean_charges_e": {"Co": 1.42, "Ge": 2.52, "O": -1.31}, "mean_basin_volumes_Å3": {"Co": 9.2, "Ge": 6.2, "O": 11.3}}, "ground_state": {"method": "r²SCAN+U", "program": "our DFT code", "energy_above_hull_meV_per_atom": 4, "magnetic_order": "antiferromagnetic"}, "run_times": {"this_property": ["Our DFT code, r²SCAN+U single point with Bader charges (20 atoms, 256 k-points, spin-polarised): 26 s on 16 vCPUs (AMD EPYC)."]}}